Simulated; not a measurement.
{"formula": "LaCr2C2", "space_group": "I4/mmm", "property": "electric field gradients and quadrupole couplings", "method": {"name": "r²SCAN", "program": "dft", "known_error": "In our tests on 74 crystals, none a known magnet or with a U, 83 quadrupole couplings lay typically 10% from the measured ones, but small ones can be far off, and in four salts with nearly degenerate d orbitals Fe's Mössbauer splittings were mostly 1.6 to 3 times too large."}, "notes": ["The gradients are for atoms at rest. Vzz is the tensor's principal value of largest size. A coupling is the size of eQVzz/h, for the isotope's tabulated quadrupole moment Q (Stone, IAEA, INDC(NDS)-0833, 2021).", "The gradients are those of the magnetic state, whose order, uneven filling of the orbitals or slight distortion can give a site a gradient or an asymmetry that the structure's symmetry forbids. Where it makes a site's atoms differ, the largest is given. An NQR line leaves out the hyperfine field of that order, which would split it.", "The remaining notes are on the crystal's structure and ground state.", "r²SCAN puts the magnetic metals Cr, Fe and Co too low in energy beside many of their compounds, so one that has been made can seem unstable, most of all where that element is among its competing phases.", "r²SCAN can give a metal moments that are too large, or that the real one lacks, and can choose the wrong order."], "caution": "Some of these results are doubtful; see the notes after them.", "values": {"sites": {"La": {"Vzz_1e21_V_per_m2": -18.0, "asymmetry": 0.0, "Vzz_axis": "along c", "isotope": "139La", "quadrupole_coupling_size_MHz": 89.6, "highest_NQR_line_MHz": 19.2}, "Cr": {"Vzz_1e21_V_per_m2": 2.96, "asymmetry": 0.0, "isotope": "53Cr", "quadrupole_coupling_size_MHz": 10.7, "highest_NQR_line_MHz": 5.37}, "C": {"Vzz_1e21_V_per_m2": 1.15, "asymmetry": 0.0}}}, "structure": {"cell": {"a": 3.435, "c": 11.188}, "sites": [["La", "2a", 0, 0, 0], ["Cr", "4d", 0, 0.5, 0.25], ["C", "4e", 0, 0, 0.3475]], "relaxed_in": "r²SCAN", "starting_structure": "a calculated one from the Alexandria database"}, "ground_state": {"method": "r²SCAN", "program": "dft", "energy_above_hull_meV_per_atom": 88, "magnetic_order": "antiferromagnetic"}, "notes_on_the_results": {"notes": ["At Cr and C, a coarser mesh of k-points may change the gradient by up to a quarter, or by 0.04 × 10²¹ V/m² where it is small."]}, "run_times": {"this_property": ["r²SCAN single point with electric field gradients (5 atoms, 6,561 k-points, spin-polarised): 74 s on 16 vCPUs (AMD EPYC).", "r²SCAN single point with electric field gradients (5 atoms, 3,087 k-points, spin-polarised): 1.8 min on 4 vCPUs (AMD EPYC).", "Together these used 27 vCPU-minutes."]}}